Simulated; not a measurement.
{"title": "K dissolved in Mo₃Si", "series": ["Guests in Mo₃Si, on the Mo site", "Guests in Mo₃Si, on the Si site", "K in silicides, on a metal's site", "K in silicides, on a non-metal's site"], "method": "Plane-wave PAW DFT in our DFT code, in a neutral periodic cell of the ideal crystal, of fixed size, at 0 K, with no zero-point energy or spin–orbit coupling. The learned potential PET-MAD-S 1.6 proposed starting structures, and gives none of the values. r²SCAN relaxed them with quicker settings: a 2×2×2 k-mesh, a smearing of 0.2 eV, coarser grids, larger cores for a host's late metals, and plane waves that fade out around 390 eV. r²SCAN's energies are single points at those structures, on a 5×5×5 mesh (interpolated from a coarser one) with that cutoff at 450 eV and a search for lower electronic and magnetic states, and are extrapolated from a smearing of 0.1 eV to none. PBEsol, RPBE and optB86b-vdW gave single points on the coarse mesh, with spin only where r²SCAN has moments and with those structures stretched to each one's own lattice, and take r²SCAN's correction for the mesh.", "definitions": "A solution energy is that of putting one guest atom in the crystal, and is positive where that costs energy. The guest comes from body-centred cubic K. A removed host atom goes to a reservoir at either of two limits. Each is where the host meets that pure element (body-centred cubic Mo; diamond-cubic Si) or, if that comes first, where the other element's vacancies cost nothing. Each method has its own limits, which are named as in r²SCAN. These are outer bounds, which ignore antisites, the host's other compounds and any that the guest would form. A relaxation volume is by how much the defect would swell a free crystal, from the cell's pressure. The strain energy is roughly what that swelling would take off the solution energy, and hasn't been taken off. A route's highest saddle includes the making of any vacancy, and so is its activation energy in equilibrium, along its easiest direction. Routes and sites that aren't listed aren't compared, and may be lower.", "known_errors": "These solution energies haven't been checked against measurements. In compounds, activation energies were on average 51% off the measured ones, and 9 of 10 were too high. That misses our mark for the values. In tests, a final mesh 1.6 times as dense moved 9 solution energies by 0.03 eV on average (0.9% of their size, and 0.06 eV at most). Cells of twice the size moved 15 solution energies by 0.05 eV on average (1.4% of their size, and 0.19 eV at most). VASP in our DFT code's place moved 9 solution energies by 0.01 eV on average (0.3% of their size, and 0.03 eV at most).", "host": {"name": "Mo₃Si", "structure": "Cr₃Si type (A15)", "space_group": "Pm-3n (223)", "r²SCAN lattice constants, Å": [4.884, 4.884, 4.884], "r²SCAN bulk modulus, GPa": 264, "supercell": "128 sites, at least 13.81 Å from their images", "formation energy, eV per atom": {"r²SCAN": -0.33, "PBEsol": -0.37, "RPBE": -0.31, "optB86b-vdW": -0.31}, "r²SCAN mean Bader charges, e": {"Mo": 0.21, "Si": -0.62}, "r²SCAN chemical potentials, in eV from the pure elements'": {"Mo-rich": {"Mo": 0.0, "Si": -1.32}, "Si-rich": {"Mo": -0.44, "Si": 0.0}}}, "sites": {"on the Mo site": {"solution energy, eV": {"against pure Mo": {"r²SCAN": 6.65, "PBEsol": 6.32, "RPBE": 6.68, "optB86b-vdW": 6.09}, "Mo-rich": {"r²SCAN": 6.65, "PBEsol": 6.32, "RPBE": 6.68, "optB86b-vdW": 6.09}, "Si-rich": {"r²SCAN": 6.21, "PBEsol": 5.83, "RPBE": 6.27, "optB86b-vdW": 5.68}}, "agreement": "r²SCAN, PBEsol, RPBE and optB86b-vdW put its value against pure Mo from 6.09 to 6.68 eV, a spread of 9% of r²SCAN's value.", "in r²SCAN": {"guest's nearest atoms' distances, Å": {"Mo": [2.44, 2.45, 3.06, 3.06, 3.06, 3.06, 3.06, 3.06, 3.06, 3.06], "Si": [2.8, 2.8, 2.81, 2.81]}, "guest's Bader charge, e": 0.37, "guest's Bader volume, Å³": 11.7, "guest's moment, μB": 0.0, "relaxation volume, Å³": 7.8, "those distances in the perfect crystal, Å": {"Mo": [2.44, 2.44, 2.99, 2.99, 2.99, 2.99, 2.99, 2.99, 2.99, 2.99], "Si": [2.73, 2.73, 2.73, 2.73]}, "guest's distance from the site, Å": 0.0, "largest move of a host atom, Å": 0.08, "strain energy of the fixed cell, eV": 0.03, "atoms around the guest (x y z from it, Å)": "Mo 2.44 0.00 0.00; Mo -2.45 0.00 0.00; Si 1.24 -2.51 0.00; Si 1.24 2.51 0.00; Si -1.24 0.00 -2.52; Si -1.24 0.00 2.52; Mo -1.25 -2.51 -1.23; Mo -1.25 -2.51 1.23; Mo -1.25 2.51 -1.23; Mo -1.25 2.51 1.23; Mo 1.25 1.23 -2.51; Mo 1.25 -1.23 -2.51; Mo 1.25 1.23 2.51; Mo 1.25 -1.23 2.51"}}, "on the Si site": {"solution energy, eV": {"against pure Si": {"r²SCAN": 9.17, "PBEsol": 8.92, "RPBE": 9.03, "optB86b-vdW": 8.48}, "Mo-rich": {"r²SCAN": 7.85, "PBEsol": 7.44, "RPBE": 7.81, "optB86b-vdW": 7.25}, "Si-rich": {"r²SCAN": 9.17, "PBEsol": 8.92, "RPBE": 9.03, "optB86b-vdW": 8.48}}, "agreement": "r²SCAN, PBEsol, RPBE and optB86b-vdW put its value against pure Si from 8.48 to 9.17 eV, a spread of 8% of r²SCAN's value.", "in r²SCAN": {"guest's nearest atoms' distances, Å": {"Mo": [2.84, 2.84, 2.84, 2.84, 2.84, 2.84, 2.84, 2.84, 2.84, 2.84, 2.84, 2.84]}, "guest's Bader charge, e": 0.37, "guest's Bader volume, Å³": 11.9, "guest's moment, μB": 0.0, "relaxation volume, Å³": 10.7, "those distances in the perfect crystal, Å": {"Mo": [2.73, 2.73, 2.73, 2.73, 2.73, 2.73, 2.73, 2.73, 2.73, 2.73, 2.73, 2.73]}, "guest's distance from the site, Å": 0.0, "largest move of a host atom, Å": 0.11, "strain energy of the fixed cell, eV": 0.05, "atoms around the guest (x y z from it, Å)": "Mo -1.23 0.00 -2.55; Mo 1.24 0.00 -2.55; Mo 0.00 -2.55 -1.24; Mo -2.55 -1.23 0.00; Mo 0.00 -2.55 1.24; Mo -1.23 0.00 2.55; Mo 1.24 0.00 2.55; Mo 0.00 2.56 -1.23; Mo -2.55 1.24 0.00; Mo 2.56 1.24 0.00; Mo 2.56 -1.23 0.00; Mo 0.00 2.56 1.24"}}}, "compared": {"Mo-rich": {"lowest of these sites": {"r²SCAN": "Mo site", "PBEsol": "Mo site", "RPBE": "Mo site", "optB86b-vdW": "Mo site"}, "each route's highest saddle over the guest on its lowest site, or in a pair with a vacancy where that lies lower, eV": {"by Mo vacancies": {"r²SCAN": 4.33, "PBEsol": 4.42, "RPBE": 4.08, "optB86b-vdW": 4.09}}, "such a pair's depth under the lowest site, with its vacancy paid for and with no clusters, eV": {"on Mo sites": {"r²SCAN": 0.15, "PBEsol": -0.2, "RPBE": 0.3, "optB86b-vdW": -0.01}}}, "Si-rich": {"lowest of these sites": {"r²SCAN": "Mo site", "PBEsol": "Mo site", "RPBE": "Mo site", "optB86b-vdW": "Mo site"}, "each route's highest saddle over the guest on its lowest site, or in a pair with a vacancy where that lies lower, eV": {"by Mo vacancies": {"r²SCAN": 4.33, "PBEsol": 4.22, "RPBE": 4.08, "optB86b-vdW": 4.08}}, "such a pair's depth under the lowest site, with its vacancy paid for and with no clusters, eV": {"on Mo sites": {"r²SCAN": 0.59, "PBEsol": 0.29, "RPBE": 0.71, "optB86b-vdW": 0.4}}}}, "run_times": ["r²SCAN relaxation of the perfect supercell, in our DFT code (128 atoms): 153 s on 16 vCPUs (Intel Xeon).", "r²SCAN single points at the full cutoff, on the fine mesh with a search for lower electronic states, and on the coarse mesh, in our DFT code, 3 runs (128 atoms): 40 to 59 s each on one H100.", "single points in PBEsol, RPBE, optB86b-vdW, in our DFT code, 3 runs (128 atoms): 12 to 14 s each on one H100.", "relaxations of a reference crystal or molecule in each functional, in our DFT code, 8 runs (1 to 8 atoms): 5 to 21 s each on 8 vCPUs (AMD EPYC).", "a search for single sites' forms with the learned potential PET-MAD-S 1.6, which only proposes structures, 2 runs (128 atoms): 76 to 77 s each on 4 vCPUs (Intel Xeon).", "r²SCAN relaxations of one site, in our DFT code, 2 runs (128 atoms): 135 to 199 s each on 8 vCPUs (AMD EPYC 9755)."]}